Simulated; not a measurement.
{"formula": "Cu6Al5", "space_group": "Cmmm", "property": "plasma frequency and Fermi velocity", "method": {"name": "r²SCAN", "program": "The DFT code and BoltzTraP2 26.3.1", "known_error": "In our tests on 28 metals, its plasma frequencies missed the measured ones by 13% in the median and were mostly too high, most of all in the magnets Fe and FeSn, at 1.7 and 2.6 times the measured."}, "notes": ["BoltzTraP2 interpolated the bands from 605 irreducible k-points. The sums over the Fermi surface are at 300 K, without spin–orbit coupling. The plasma frequency is Drude's, unscreened. All electrons are taken to have one mean free path λ, which isn't calculated. Correlations that make electrons heavier are left out."], "structure": {"cell": {"a": 4.082, "b": 12.146, "c": 5.951}, "sites": [["Cu", "4k", 0, 0, 0.2689], ["Cu", "8n", 0, 0.3431, 0.2622], ["Al", "2b", 0.5, 0, 0], ["Al", "4i", 0, 0.1654, 0], ["Al", "4j", 0, 0.1694, 0.5]], "relaxed_in": "r²SCAN", "starting_structure": "a calculated one from the Alexandria database"}, "values": {"plasma_frequency_eV": 6.25, "rms_fermi_velocity_1e5_m_per_s": 10.3, "resistivity_times_mean_free_path_1e-16_ohm_m2": 13.5, "lowest_plasma_frequency_eV": 5.89, "highest_plasma_frequency_eV": 6.88, "resistivity_times_mean_free_path_along_best_axis_1e-16_ohm_m2": 10.9, "resistivity_times_mean_free_path_along_worst_axis_1e-16_ohm_m2": 15.3}, "ground_state": {"method": "r²SCAN", "program": "dft", "energy_above_hull_meV_per_atom": 86, "magnetic_order": "none"}, "notes_on_the_results": {"notes": ["The plasma frequency is 6.88 eV along a, 5.91 along b and 5.89 along c, with a root mean square of 6.25. On their own k-mesh, these sums have 0.19 states per eV and atom at the Fermi level.", "The resistivity times λ is 10.9 × 10⁻¹⁶ Ω m² along a, 15.2 along c and 15.3 along b, with a harmonic mean of 13.5."]}, "run_times": {"this_property": ["r²SCAN single point with band energies, 5 runs (11 atoms, 320 k-points): from 11 s (bands at 99 k-points) to 21 s (bands at 605 k-points) on 16 vCPUs, summing to 71 s.", "BoltzTraP2, band interpolation and Boltzmann transport, 3 runs (11 atoms, 6 bands): from 10 s (99 irreducible k-points) to 12 s (605 irreducible k-points) on 4 vCPUs (Intel Xeon), summing to 32 s.", "Together these used 21 vCPU-minutes."]}}